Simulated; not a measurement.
{"formula": "Ba2ZrTaS6", "space_group": "P2_1/c", "property": "Seebeck coefficient against doping and temperature", "of": {"carriers": "electrons"}, "method": {"name": "Boltzmann equation at a constant relaxation time, on HSE06's bands with spin–orbit coupling, as our own script fitted them to its levels and r²SCAN's", "program": "The DFT code and BoltzTraP2 26.3.1", "known_error": "In our tests on five undoped semimetals at 300 K, it had the wrong sign in two, and missed the measured coefficients by 8 to 79 μV/K, while it gave another, Fe₂VAl, a false gap of about 1 eV. In later tests with the DFT code on ScAs and WSi₂, whose bands overlap by over 1 eV, it had the right signs, and missed their small coefficients by up to 7 μV/K. Our only test on a doped crystal whose bands overlap by over 0.1 eV in r²SCAN was Cu₃SbSe₄, which is really a semiconductor, and there it missed measured coefficients by up to 370 μV/K. Our checks add no k-points between the lines that a note describes, so a value can occasionally be off by several times what they show, above all where many bands cross near an edge, as in a supercell."}, "notes": ["Each mass is that of one parabolic band with as many electrons and the same conductivity or Seebeck coefficient. Those are of the electrons alone, and count the undoped crystal's own among them.", "The values without an axis are for grains of all orientations side by side. In so low a symmetry the axes are the conductivity's principal ones, which are found anew at each doping and temperature.", "While one sign of carrier conducts, the coefficient depends on how the relaxation time changes with energy, and not on its length. The second set of values has scattering in proportion to the density of states, which in doped crystals missed measurements by more, nearly always falling short, and sometimes had the wrong sign. Among undoped semimetals it had the measured sign in CoSi, NbP, NbAs, TaAs and ScAs, but on r²SCAN's bands not in Fe₂VAl.", "Doping only moves the Fermi level in the static crystal's bands, which is crude at 10²¹ per cm³. Phonon drag and polarons are left out, and whether the crystal can be so doped or so heated isn't calculated."], "caution": "Some of these results are doubtful; see the notes after them.", "structure": {"cell": {"a": 6.974, "b": 6.978, "c": 12.076, "beta": 125.22}, "sites": [["Ba", "4e", 0.2558, 0.0298, 0.7501], ["Zr", "2a", 0, 0, 0], ["Ta", "2d", 0.5, 0, 0.5], ["S", "4e", 0.2081, 0.0009, 0.2549], ["S", "4e", 0.252, 0.7176, 0.0245], ["S", "4e", 0.3069, 0.2269, 0.0241]], "relaxed_in": "r²SCAN", "starting_structure": "a calculated one from the Open Quantum Materials Database"}, "values": {"net_doping_per_cm3": [1e+18, 1e+19, 1e+20, 1e+21], "seebeck_coefficient_microvolt_per_K": {"300 K": [-9, -9, -8, -7], "600 K": [-17, -17, -17, -14], "900 K": [-26, -26, -25, -19]}, "seebeck_coefficient_with_scattering_by_density_of_states_microvolt_per_K": {"300 K": [-2, -2, -2, -1], "600 K": [-6, -6, -5, -3], "900 K": [-9, -9, -8, -3]}, "seebeck_coefficient_by_axis_microvolt_per_K": {"best conducting": {"300 K": [-8, -8, -8, -6], "600 K": [-16, -16, -16, -13], "900 K": [-24, -24, -24, -18]}, "second": {"300 K": [-9, -9, -9, -7], "600 K": [-18, -18, -17, -14], "900 K": [-26, -26, -26, -19]}, "third": {"300 K": [-9, -9, -8, -8], "600 K": [-18, -18, -18, -15], "900 K": [-27, -27, -26, -21]}}, "conductivity_over_relaxation_time_1e18_per_ohm_m_s": {"300 K": [220, 220, 220, 240], "600 K": [220, 220, 220, 240], "900 K": [210, 210, 220, 240]}, "conductivity_over_relaxation_time_by_axis_1e18_per_ohm_m_s": {"best conducting": {"300 K": [220, 230, 230, 250], "600 K": [220, 220, 230, 250], "900 K": [220, 220, 220, 250]}, "second": {"300 K": [220, 220, 220, 250], "600 K": [220, 220, 220, 240], "900 K": [210, 210, 220, 240]}, "third": {"300 K": [210, 210, 210, 240], "600 K": [210, 210, 210, 240], "900 K": [200, 210, 210, 230]}}, "undoped_seebeck_coefficient_microvolt_per_K": {"300 K": -9, "600 K": -17, "900 K": -26}, "undoped_seebeck_coefficient_with_scattering_by_density_of_states_microvolt_per_K": {"300 K": -2, "600 K": -6, "900 K": -9}, "undoped_seebeck_coefficient_by_axis_microvolt_per_K": {"best conducting": {"300 K": -8, "600 K": -16, "900 K": -25}, "second": {"300 K": -9, "600 K": -18, "900 K": -26}, "third": {"300 K": -9, "600 K": -18, "900 K": -27}}, "undoped_conductivity_over_relaxation_time_1e18_per_ohm_m_s": {"300 K": 220, "600 K": 220, "900 K": 210}, "undoped_conductivity_over_relaxation_time_by_axis_1e18_per_ohm_m_s": {"best conducting": {"300 K": 220, "600 K": 220, "900 K": 220}, "second": {"300 K": 220, "600 K": 220, "900 K": 210}, "third": {"300 K": 210, "600 K": 210, "900 K": 200}}, "undoped_carriers_of_each_sign_per_cm3": {"300 K": 1.8e+21, "600 K": 1.8e+21, "900 K": 1.8e+21}, "fermi_level_above_the_conduction_band_bottom_eV": {"300 K": [0.73, 0.73, 0.74, 0.85], "600 K": [0.73, 0.73, 0.74, 0.84], "900 K": [0.72, 0.72, 0.74, 0.84]}, "conductivity_mass_in_electron_masses": {"300 K": [0.4, 0.4, 0.4, 0.42], "600 K": [0.4, 0.4, 0.4, 0.43], "900 K": [0.4, 0.4, 0.41, 0.43]}, "seebeck_mass_in_electron_masses": {"300 K": [0.75, 0.75, 0.76, 0.79], "600 K": [0.76, 0.76, 0.76, 0.78], "900 K": [0.75, 0.75, 0.75, 0.73]}, "highest_power_factor_over_relaxation_time_1e10_W_per_m_K2_s": {"300 K": null, "600 K": 6.5, "900 K": 14}, "doping_at_that_power_factor_per_cm3": {"300 K": null, "600 K": 1e+17, "900 K": 1e+17}, "seebeck_coefficient_at_that_power_factor_microvolt_per_K": {"300 K": null, "600 K": -17, "900 K": -26}, "overlap_of_these_bands_eV": 1.41}, "ground_state": {"method": "r²SCAN", "program": "dft", "energy_above_hull_meV_per_atom": 38, "magnetic_order": "none"}, "notes_on_the_results": {"notes": ["The bands are r²SCAN's, corrected by a fit to HSE06's own levels at 35 k-points. Near the edges the fit misses a point that is left out of it by about 5 meV, on average.", "The bands have an overlap of 1.41 eV, against an overlap of 1.26 eV in r²SCAN with spin–orbit coupling. A narrow gap or an overlap can change much with the method, and these results with it. HSE06 was made self-consistent on a thin k-mesh, which can widen a narrow gap by about 0.05 eV.", "Within 0.3 eV of their bottom, the conduction bands have minima at Γ (one valley), at the zone-boundary point k = (0.5, 0.5, −0.5) (one valley, 0.09 eV higher), at the zone-boundary point k = (0, 0, 0.5) (one valley, 0.10 eV higher), at Γ (one valley, 0.13 eV higher) and further off at other points. Here k is in the reciprocal axes of the conventional cell. Valleys with a barrier of under 15 meV between them count as one. Where two bands cross, the interpolation can make the crossing look like a valley.", "The sums count the calculated bands' states within 1.2 eV of the band edges, with BoltzTraP2's limit on the Fermi function's argument (fd._FD_XMAX) set to 60. For the second set, our script finds the mean squared velocity at each energy in bins of 0.005 meV, on up to eight randomly shifted k-meshes.", "BoltzTraP2 interpolated the bands from 3,157 k-points that symmetry leaves distinct, and misses further points in and around the overlap by about 3 meV. The crystal's lattice planes lie up to 9.9 Å apart, so each k-point near a band edge was put on a line of 12 across the zone, at right angles to those planes. As a check, the sums were repeated with lines of half as many, and with a Fourier series that is smoother from one line to the next, and on a coarser mesh of the interpolated bands, each time with other random shifts. That changes the given tables of Seebeck coefficients and conductivities by 2% or less, with a coefficient's size taken as at least 86 μV/K and at most 500. Any that it changes by over 5%, or doesn't give, is null, as is an axis's coefficient wherever its conductivity is. So is any mass or power factor that rests on one, or itself changes by over 10%, or whose best doping isn't settled.", "If the real crystal has a gap, even HSE06 may leave it too narrow or closed, since the structure was relaxed without one, which can move the bonds that set it.", "The undoped crystal's own electrons and holes change the coefficient by 10 μV/K or more up to 10²¹ per cm³ at 300 K, up to 10²¹ at 600 K and up to 10²¹ at 900 K, and the second set's often at heavier doping and lower temperature too. Those values hang on the overlap, and on giving electrons and holes the same relaxation time.", "The undoped values hang on the overlap, and the coefficient above all on the assumption that electrons and holes have the same relaxation time.", "The highest power factor is sought among the dopings of 10¹⁷ to 10²¹ per cm³ that give the coefficient the carriers' own sign, and leave the Fermi level within 0.5 eV of the overlap. At 600 and 900 K it is still rising at one of those limits. At 600 and 900 K its coefficient is under 100 μV/K in size, so the carriers' own conduction of heat would leave a poor thermoelectric."]}, "run_times": {"this_property": ["r²SCAN+SOC single point with band energies, 13 runs (20 atoms, 120 k-points): from 52 s (bands at 5 k-points) to 2.8 min (bands at 87 k-points) on 16 vCPUs, summing to 21 min.", "Gaussian-process model of a hybrid's correction to the bands, 3 runs: 2 to 3 s each on 4 vCPUs (Intel Xeon), summing to 7 s.", "HSE06+SOC single point with band energies, 2 runs (20 atoms, 8 k-points, light settings): 2.0 min (bands at 12 k-points) and 2.7 min (bands at 18 k-points) on 32 vCPUs (Intel Xeon).", "r²SCAN+SOC single point with band energies, 28 runs (20 atoms, 120 k-points): from 1.8 min to 14 min (both of those: bands at 87 k-points) on 16 vCPUs (Intel Xeon), summing to 1.9 h.", "BoltzTraP2, band interpolation and Boltzmann transport, 2 runs (20 atoms, 19 bands, 3,157 irreducible k-points): 2.9 min each on 16 vCPUs.", "BoltzTraP2, band interpolation and Boltzmann transport, 2 runs (20 atoms, 19 bands): 65 s (3,157 irreducible k-points) and 1.7 min (2,341 irreducible k-points) on 4 vCPUs (AMD EPYC).", "BoltzTraP2, band interpolation and search for valleys (20 atoms, 19 bands, 733 irreducible k-points): 18 s on 4 vCPUs (AMD EPYC).", "Together these used 40 vCPU-hours."]}}